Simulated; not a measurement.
{"formula": "La4SbP2Se", "space_group": "P2/m", "property": "Bader charges", "method": {"name": "r²SCAN+rVV10, with Bader's analysis of the density", "program": "our DFT code", "known_error": "In our tests on over 100 crystals, our DFT code's and VASP's mean charges of an element differed by 0.01 e in the median, and by about 0.3 e at most, in perchlorates, where our DFT code's match a calculation with all the electrons."}, "notes": ["A Bader charge is not an oxidation state: in a salt it's usually smaller, and in an alloy it also counts how the atoms share the space.", "Our own script averages the atoms' charges, and gives any maximum of the density on a bond between two like atoms of a non-metal or metalloid to those atoms.", "Electrons between the atoms, as in an electride, count as an atom's unless the density has a maximum there.", "The values leave out spin–orbit coupling."], "values": {"mean_charges_e": {"La": 1.65, "Sb": -1.59, "P": -1.8, "Se": -1.4}, "mean_basin_volumes_Å3": {"La": 23.1, "Sb": 41.5, "P": 33.4, "Se": 34.9}}, "structure": {"cell": {"a": 7.533, "b": 4.355, "c": 7.615, "beta": 109.3}, "sites": [["La", "2m", 0.247, 0, 0.7325], ["La", "2n", 0.2595, 0.5, 0.2683], ["Sb", "1a", 0, 0, 0], ["P", "1f", 0, 0.5, 0.5], ["P", "1g", 0.5, 0, 0.5], ["Se", "1e", 0.5, 0.5, 0]], "relaxed_in": "r²SCAN+rVV10", "starting_structure": "a calculated one from the Alexandria database"}, "ground_state": {"method": "r²SCAN+rVV10", "program": "our DFT code", "energy_above_hull_meV_per_atom": 21, "magnetic_order": "none"}, "run_times": {"this_property": ["Our DFT code, r²SCAN+rVV10 single point with Bader charges (8 atoms, 384 k-points): 18 s on 16 vCPUs (AMD EPYC)."]}}